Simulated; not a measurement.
{"title": "In dissolved in HfC", "series": ["Guests in HfC, between the sites", "Guests in HfC, on the C site", "Guests in HfC, on the Hf site", "In in conducting carbides, between the sites", "In in conducting carbides, on a metal's site", "In in conducting carbides, on a non-metal's site"], "method": "Plane-wave PAW DFT in our DFT code, in a neutral periodic cell of the ideal crystal, of fixed size, at 0 K, with no zero-point energy or spin–orbit coupling. The learned potentials PET-MAD-S 1.6 and PET-OMat-S 1.0 proposed starting structures, and give none of the values. r²SCAN relaxed them with quicker settings: a 2×2×2 k-mesh, a smearing of 0.2 eV, coarser grids, larger cores for a host's late metals, and plane waves that fade out around 390 eV. r²SCAN's energies are single points at those structures, on a 5×5×5 mesh (interpolated from a coarser one) with that cutoff at 390 eV and a search for lower electronic and magnetic states, and are extrapolated from a smearing of 0.1 eV to none. PBEsol, RPBE and optB86b-vdW gave single points on the coarse mesh, with spin only where r²SCAN has moments and with those structures stretched to each one's own lattice, and take r²SCAN's correction for the mesh.", "definitions": "A solution energy is that of putting one guest atom in the crystal, and is positive where that costs energy. The guest comes from body-centred tetragonal In. A removed host atom goes to a reservoir at either of two limits. Each is where the host meets that pure element (hexagonal close-packed Hf; diamond) or, if that comes first, where the other element's vacancies cost nothing. Each method has its own limits, which are named as in r²SCAN. These are outer bounds, which ignore antisites, the host's other compounds and any that the guest would form. A relaxation volume is by how much the defect would swell a free crystal, from the cell's pressure. The strain energy is roughly what that swelling would take off the solution energy, and hasn't been taken off. A route's highest saddle includes the making of any vacancy, and so is its activation energy in equilibrium, along its easiest direction. Routes and sites that aren't listed aren't compared, and may be lower.", "known_errors": "These solution energies haven't been checked against measurements. Interstitials' barriers in compounds haven't been checked against measurements. In compounds, activation energies were on average 51% off the measured ones, and 9 of 10 were too high. That misses our mark for the values. In tests, a final mesh 1.6 times as dense moved 9 solution energies by 0.03 eV on average (0.9% of their size, and 0.06 eV at most). Cells of twice the size moved 15 solution energies by 0.05 eV on average (1.4% of their size, and 0.19 eV at most). VASP in our DFT code's place moved 9 solution energies by 0.01 eV on average (0.3% of their size, and 0.03 eV at most).", "doubts": ["Some of these results are doubtful; see the notes after them."], "host": {"name": "HfC", "structure": "rock salt", "space_group": "Fm-3m (225)", "r²SCAN lattice constants, Å": [4.641, 4.641, 4.641], "r²SCAN bulk modulus, GPa": 245, "supercell": "128 sites, at least 13.13 Å from their images", "formation energy, eV per atom": {"r²SCAN": -1.14, "PBEsol": -1.0, "RPBE": -0.97, "optB86b-vdW": -1.05}, "r²SCAN mean Bader charges, e": {"Hf": 2.07, "C": -2.07}, "r²SCAN chemical potentials, in eV from the pure elements'": {"Hf-rich (where C vacancies cost nothing)": {"Hf": -0.84, "C": -1.44}, "C-rich": {"Hf": -2.28, "C": 0.0}}}, "sites": {"on the Hf site": {"solution energy, eV": {"against pure Hf": {"r²SCAN": 6.25, "PBEsol": 6.37, "RPBE": 6.18, "optB86b-vdW": 6.35}, "Hf-rich (where C vacancies cost nothing)": {"r²SCAN": 5.42, "PBEsol": 5.58, "RPBE": 5.35, "optB86b-vdW": 5.67}, "C-rich": {"r²SCAN": 3.97, "PBEsol": 4.36, "RPBE": 4.23, "optB86b-vdW": 4.25}}, "agreement": "r²SCAN, PBEsol, RPBE and optB86b-vdW put its value against pure Hf from 6.18 to 6.37 eV, a spread of 3% of r²SCAN's value.", "in r²SCAN": {"guest's nearest atoms' distances, Å": {"C": [2.4, 2.4, 2.4, 2.4, 2.4, 2.4]}, "guest's Bader charge, e": 1.38, "guest's Bader volume, Å³": 12.7, "guest's moment, μB": 0.0, "relaxation volume, Å³": 3.3, "those distances in the perfect crystal, Å": {"C": [2.32, 2.32, 2.32, 2.32, 2.32, 2.32]}, "guest's distance from the site, Å": 0.0, "largest move of a host atom, Å": 0.08, "strain energy of the fixed cell, eV": 0.01, "atoms around the guest (x y z from it, Å)": "C -2.40 0.00 0.00; C 0.00 -2.40 0.00; C 0.00 0.00 2.40; C 0.00 0.00 -2.40; C 0.00 2.40 0.00; C 2.40 0.00 0.00; Hf -2.31 -2.31 0.00; Hf -2.31 0.00 -2.32; Hf 0.00 2.32 2.32; Hf 0.00 -2.32 -2.32; Hf -2.32 0.00 2.32; Hf 0.00 -2.32 2.32; Hf 2.32 2.32 0.00; Hf -2.32 2.32 0.00; Hf 2.32 0.00 2.32; Hf 2.32 -2.32 0.00; Hf 0.00 2.32 -2.32; Hf 2.32 0.00 -2.32"}}, "on the C site": {"solution energy, eV": {"against pure C": {"r²SCAN": 6.83, "PBEsol": 6.36, "RPBE": 6.6, "optB86b-vdW": 6.53}, "Hf-rich (where C vacancies cost nothing)": {"r²SCAN": 5.38, "PBEsol": 5.15, "RPBE": 5.48, "optB86b-vdW": 5.12}, "C-rich": {"r²SCAN": 6.83, "PBEsol": 6.36, "RPBE": 6.6, "optB86b-vdW": 6.53}}, "agreement": "r²SCAN, PBEsol, RPBE and optB86b-vdW put its value against pure C from 6.36 to 6.83 eV, a spread of 7% of r²SCAN's value.", "in r²SCAN": {"guest's nearest atoms' distances, Å": {"Hf": [2.59, 2.59, 2.59, 2.59, 2.59, 2.59], "C": [3.29, 3.29, 3.29, 3.29, 3.29, 3.29, 3.29, 3.29, 3.3, 3.3, 3.3, 3.3]}, "guest's Bader charge, e": -0.49, "guest's Bader volume, Å³": 19.1, "guest's moment, μB": 0.0, "relaxation volume, Å³": 18.3, "those distances in the perfect crystal, Å": {"Hf": [2.32, 2.32, 2.32, 2.32, 2.32, 2.32]}, "guest's distance from the site, Å": 0.0, "largest move of a host atom, Å": 0.27, "strain energy of the fixed cell, eV": 0.16, "atoms around the guest (x y z from it, Å)": "Hf 0.00 0.00 -2.59; Hf 0.00 -2.59 0.00; Hf -2.59 0.00 0.00; Hf 0.00 2.59 0.00; Hf 2.59 0.00 0.00; Hf 0.00 0.00 2.59; C -2.32 0.00 -2.32; C 0.00 -2.32 -2.32; C -2.32 -2.32 0.00; C 2.32 0.00 2.33; C 2.32 2.33 0.00; C 0.00 2.32 2.33; C 0.00 -2.33 2.33; C 2.33 0.00 -2.33; C -2.33 0.00 2.33; C 2.33 -2.33 0.00; C -2.33 2.33 0.00; C 0.00 2.33 -2.33"}}, "added, as an interstitial": {"solution energy, eV": {"r²SCAN": 10.06, "PBEsol": 9.44, "RPBE": 9.7, "optB86b-vdW": 9.72}, "agreement": "r²SCAN, PBEsol, RPBE and optB86b-vdW put it from 9.44 to 10.06 eV, a spread of 6% of r²SCAN's value.", "in r²SCAN": {"form": "The guest is on a site of C, 0.07 Å from its centre. An atom of C (2.2 Å from the guest) lies off the sites, 1.55 Å from an atom of C.", "guest's nearest atoms' distances, Å": {"C": [2.22], "Hf": [2.57, 2.57, 2.61, 2.61, 2.62, 2.66]}, "guest's Bader charge, e": -0.32, "guest's Bader volume, Å³": 17.8, "guest's moment, μB": 0.0, "relaxation volume, Å³": 25.1, "atoms around the guest (x y z from it, Å)": "C -1.10 -1.57 -1.10; Hf -0.02 0.05 2.57; Hf 2.57 0.05 -0.02; Hf -0.05 2.61 -0.05; Hf -2.61 0.09 -0.11; Hf -0.11 0.08 -2.61; Hf 0.17 -2.65 0.17; C -2.17 -2.25 -0.21; C -0.21 -2.24 -2.18; C 2.30 0.04 2.30; C -2.36 0.04 2.26; C 2.26 0.04 -2.36; C -0.02 -2.30 2.35; C 2.35 -2.30 -0.02; C -0.04 2.37 2.29; C 2.29 2.37 -0.04; C -2.37 2.37 -0.05; C -0.05 2.37 -2.37", "strain energy of the fixed cell, eV": 0.3}}}, "compared": {"Hf-rich (where C vacancies cost nothing)": {"lowest of these sites": {"r²SCAN": "C site", "PBEsol": "C site", "RPBE": "Hf site", "optB86b-vdW": "C site"}, "each route's highest saddle over the guest on its lowest site, or in a pair with a vacancy where that lies lower, eV": {"as an interstitial": {"r²SCAN": 7.68, "PBEsol": 7.96, "RPBE": 7.44, "optB86b-vdW": 7.95}, "by Hf vacancies": {"r²SCAN": 12.03, "PBEsol": 11.76, "RPBE": 10.54, "optB86b-vdW": 12.29}, "by C vacancies": {"r²SCAN": 3.72, "PBEsol": 3.56, "RPBE": 3.44, "optB86b-vdW": 3.63}}, "such a pair's depth under the lowest site, with its vacancy paid for and with no clusters, eV": {"on C sites": {"r²SCAN": 0.09, "PBEsol": 0.1, "RPBE": -0.04, "optB86b-vdW": 0.09}}, "lowest of these routes": {"r²SCAN": "by C vacancies", "PBEsol": "by C vacancies", "RPBE": "by C vacancies", "optB86b-vdW": "by C vacancies"}}, "C-rich": {"lowest of these sites": {"r²SCAN": "Hf site", "PBEsol": "Hf site", "RPBE": "Hf site", "optB86b-vdW": "Hf site"}, "each route's highest saddle over the guest on its lowest site, eV": {"as an interstitial": {"r²SCAN": 9.0, "PBEsol": 8.64, "RPBE": 8.57, "optB86b-vdW": 8.72}, "by Hf vacancies": {"r²SCAN": 10.45, "PBEsol": 10.01, "RPBE": 9.42, "optB86b-vdW": 10.22}, "by C vacancies": {"r²SCAN": 7.92, "PBEsol": 6.68, "RPBE": 6.8, "optB86b-vdW": 7.24}}, "lowest of these routes": {"r²SCAN": "by C vacancies", "PBEsol": "by C vacancies", "RPBE": "by C vacancies", "optB86b-vdW": "by C vacancies"}}}, "notes_on_the_results": {"doubts": ["The route by Hf vacancies has doubts, which its own record lists."]}, "run_times": ["r²SCAN relaxation of the perfect supercell, in our DFT code (128 atoms): 133 s on 16 vCPUs (AMD EPYC).", "r²SCAN single points at the full cutoff, on the fine mesh with a search for lower electronic states, and on the coarse mesh, in our DFT code (128 atoms): 695 s on 32 vCPUs (AMD EPYC).", "single points in PBEsol, RPBE, optB86b-vdW, in our DFT code (128 atoms): 339 s on 8 vCPUs (AMD EPYC).", "relaxations of a reference crystal or molecule in each functional, in our DFT code, 8 runs (2 to 8 atoms): 4 to 25 s each on 8 vCPUs (AMD EPYC).", "a search for single sites' forms with the learned potential PET-OMat-S 1.0, which only proposes structures, 2 runs (128 atoms): 80 to 91 s each on 4 vCPUs (AMD EPYC).", "r²SCAN relaxations of one site, in our DFT code, 2 runs (128 atoms): 177 to 187 s each on 8 vCPUs (AMD EPYC 9755).", "r²SCAN single points at the full cutoff, on the fine mesh with a search for lower electronic states, and on the coarse mesh, in our DFT code, 6 runs (128 to 129 atoms): 37 to 49 s each on one H100.", "single points in PBEsol, RPBE, optB86b-vdW, in our DFT code, 3 runs (128 to 129 atoms): 11 to 25 s each on one H100.", "a search for forms and paths with the learned potential PET-OMat-S 1.0, which only proposes structures (129 atoms): 926 s on 8 vCPUs (AMD EPYC).", "a stretch of the search for the lowest path, which is many r²SCAN relaxations and elastic bands, in our DFT code (129 atoms): 90 s on one H100."]}